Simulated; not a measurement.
{"formula": "Y3Sb5O12", "space_group": "I-43m", "property": "elastic stiffness", "method": {"name": "r²SCAN, from the stresses under strains of about 1% with the atoms relaxed, at 0 K", "program": "dft", "known_error": "In our tests of r²SCAN on semiconductors and insulators without moments, the bulk modulus was typically 6% from the measured one (167 crystals), and the shear modulus 4%, mostly too high (57)."}, "notes": ["The constants are the independent ones, in Voigt's notation.", "The first three moduli are a polycrystal's, as Hill's means of Reuss's and Voigt's bounds, and they give the sound speeds and the Debye temperature. The hydrostatic bulk modulus is a single crystal's, in the limit of zero pressure. The minimum conductivity is Cahill's estimate of what vibrations alone would carry in the same solid fully disordered, at high temperature, and isn't the crystal's.", "An elastically stable crystal can still have unstable vibrations.", "The values leave out spin–orbit coupling.", "The remaining notes are on the crystal's structure and ground state.", "The gap in r²SCAN is typically 20 to 30% too narrow, by our tests."], "values": {"bulk_modulus_GPa": 71.8, "shear_modulus_GPa": 47.2, "young_modulus_GPa": 116, "poisson_ratio": 0.23, "elastically_stable": true, "elastic_constants_GPa": {"C11": 147, "C12": 34.1, "C44": 41.9}, "density_g_per_cm3": 5.65, "hydrostatic_bulk_modulus_GPa": 71.8, "bulk_modulus_bounds_GPa": [71.8, 71.8], "shear_modulus_bounds_GPa": [46.7, 47.7], "universal_anisotropy_index": 0.11, "bulk_over_shear_modulus": 1.52, "young_moduli_along_x_y_z_GPa": [134, 134, 134], "linear_compressibilities_along_x_y_z_per_TPa": [4.64, 4.64, 4.64], "longitudinal_sound_speed_km_per_s": 4.88, "transverse_sound_speed_km_per_s": 2.89, "mean_sound_speed_km_per_s": 3.2, "debye_temperature_K": 381, "minimum_lattice_thermal_conductivity_W_per_m_K": 0.95}, "structure": {"cell": {"a": 10.788}, "sites": [["Y", "12d", 0.25, 0.5, 0], ["Sb", "8c", 0.2424, 0.2424, 0.2424], ["Sb", "12e", 0.2825, 0, 0], ["O", "24g", 0.0999, 0.0999, 0.3968], ["O", "24g", 0.1394, 0.1394, 0.6606]], "relaxed_in": "r²SCAN", "starting_structure": "a calculated one from the Materials Project"}, "ground_state": {"method": "r²SCAN", "program": "dft", "energy_above_hull_meV_per_atom": 0, "magnetic_order": "none"}, "run_times": {"this_property": ["r²SCAN relaxation in a fixed cell for the elastic constants (40 atoms, 3×3×3 k-mesh, 6 steps): 5 s on one H100 GPU.", "r²SCAN relaxation in a fixed cell for the elastic constants (40 atoms, 3×3×3 k-mesh, 6 steps): 48 s on 16 vCPUs (AMD EPYC).", "r²SCAN relaxation in a fixed cell for the elastic constants (40 atoms, 3×3×3 k-mesh, 3 steps): 1.7 min on 4 vCPUs (Intel Xeon Platinum 8175M).", "Together these used 20 vCPU-minutes and 5 s of an H100."]}}